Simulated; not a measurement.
{"material": "amorphous Ti₃₉Hf₃₁Zr₁₉Nb₁₁ oxide", "nominal_atomic_percent": {"Hf": 10.15, "Nb": 3.6, "O": 67.27, "Ti": 12.77, "Zr": 6.22}, "how_its_cells_were_made": "The learned potential PET-MAD-S 1.6 cooled 6 melts of about 100 atoms (starting temperature 3500 to 4400 K) at 78 to 97 K/ps, with its pressure corrected to DFT's, to 45% of their starting temperature, and then to 300 K in a few ps. VASP, in r²SCAN+rVV10 without spin, then relaxed each glass's atoms and volume at 0 K. Springs kept the hot anions from pairing. So fast a quench leaves more disorder than a real glass has, and the composition may really crystallise or unmix.", "cell": "Number 5 of 6. One cell's values scatter about the glass's.", "atoms_in_the_cell": {"Hf": 10, "Nb": 4, "O": 68, "Ti": 13, "Zr": 6}, "structure": {"method": "A learned potential's quench, last relaxed in r²SCAN+rVV10 by our DFT code.", "cubic_cell_side_angstrom": 10.689, "positions_angstrom": {"Hf": [[9.14, 0.93, 2.64], [2.72, 1.68, 8.82], [2.0, 5.96, 1.33], [7.89, 0.18, 9.37], [6.2, 1.55, 4.08], [6.72, 8.98, 4.67], [5.27, 1.4, 7.15], [10.48, 8.18, 1.96], [2.68, 8.42, 4.15], [0.32, 3.1, 6.02]], "Nb": [[5.39, 8.73, 9.13], [7.5, 5.78, 0.97], [8.34, 1.24, 6.38], [9.09, 8.3, 7.05]], "O": [[3.42, 0.42, 7.43], [4.73, 2.13, 9.07], [6.21, 7.27, 0.65], [0.62, 7.68, 0.19], [1.59, 4.76, 5.77], [2.79, 7.87, 2.11], [10.68, 0.47, 3.62], [7.07, 8.01, 6.4], [3.17, 6.17, 10.42], [6.65, 3.64, 0.06], [9.79, 2.65, 1.91], [7.05, 7.87, 3.02], [9.11, 9.7, 1.84], [0.62, 8.6, 3.78], [1.18, 2.75, 7.86], [7.34, 1.82, 8.25], [0.19, 9.35, 6.77], [4.01, 8.46, 7.68], [4.01, 3.8, 4.36], [8.8, 7.3, 0.87], [1.47, 4.06, 2.12], [6.65, 0.13, 5.77], [4.79, 8.13, 4.27], [0.05, 5.23, 8.16], [9.41, 2.97, 9.42], [5.2, 2.03, 2.4], [7.05, 10.56, 3.15], [0.43, 5.08, 10.66], [6.01, 5.41, 2.2], [2.08, 10.11, 5.32], [10.19, 1.05, 6.06], [1.72, 2.16, 5.07], [5.82, 10.42, 8.37], [8.33, 1.68, 4.36], [8.89, 9.27, 5.08], [2.26, 7.53, 5.88], [10.24, 6.99, 6.27], [3.9, 8.91, 10.18], [1.53, 2.61, 10.31], [3.31, 10.1, 3.25], [0.27, 6.26, 2.47], [6.63, 2.56, 5.95], [2.34, 1.45, 2.54], [5.12, 9.3, 1.66], [7.62, 5.5, 5.56], [9.9, 3.98, 4.38], [5.01, 5.63, 6.22], [3.85, 2.95, 7.0], [1.67, 7.53, 8.36], [3.63, 5.66, 2.61], [3.93, 3.58, 1.07], [1.08, 9.85, 1.09], [9.71, 0.24, 10.17], [8.4, 6.89, 8.11], [3.46, 1.02, 0.19], [6.83, 4.58, 7.97], [4.46, 1.15, 5.07], [6.65, 3.55, 3.68], [7.22, 9.06, 9.95], [8.38, 5.26, 10.05], [8.6, 5.05, 2.25], [9.91, 8.57, 8.95], [5.49, 6.86, 8.67], [2.88, 5.38, 7.74], [8.52, 10.3, 7.52], [6.93, 0.71, 0.45], [1.6, 10.51, 9.02], [8.96, 3.14, 6.58]], "Ti": [[10.65, 9.92, 5.0], [3.39, 6.74, 8.74], [10.27, 4.3, 2.6], [3.57, 4.43, 6.09], [0.31, 3.74, 9.34], [1.17, 6.29, 6.83], [7.67, 3.64, 9.19], [7.95, 3.9, 5.0], [4.85, 4.04, 2.81], [6.54, 6.13, 7.03], [2.35, 2.67, 1.28], [0.32, 9.72, 10.05], [2.79, 0.97, 4.32]], "Zr": [[9.96, 6.6, 9.64], [7.14, 9.16, 1.38], [4.97, 7.24, 2.36], [2.25, 9.36, 7.3], [3.16, 9.97, 1.27], [5.37, 2.05, 0.34]]}}, "density": {"method": "The volume that VASP's r²SCAN+rVV10 gave after the learned potential's quench.", "known_error": "It was 4% from the measured density (root mean square) in 45 oxide glasses and dense films.", "g_per_cm3": 6.0}, "thermal_conductivity": {"method": "Calculated by the harmonic theory of Allen and Feldman, in r²SCAN+rVV10 without spin, by our plane-wave PAW DFT code. That relaxed the cell's atoms again at its volume, to 0.003 eV/Å, and found its force constants by perturbation theory, at 500 eV and Γ. They were interpolated to 4×4×4 wavevectors, with the long-ranged forces of the Born charges. A mode's diffusivity sums its couplings to the others by the heat flux, and we gave that sum's delta function a Gaussian's standard deviation of 1.2 meV, which is four spacings of the lower half of the modes. The modes have Bose–Einstein statistics, and the structure is frozen at every temperature. Anharmonicity, the long free paths of sound waves, any electrons' heat and a film's interfaces are left out.", "known_error": "It usually reads low, and it failed its check on films. For about 55 bulk oxide glasses at room temperature, it gave a median 0.8 of the measured value, and 0.65 to 1.1 for eight in ten. About a quarter of those were measured as diffusivities, which we multiplied by our own heat capacities. For 19 oxide and nitride films the median was 0.8 too, but that range was 0.5 to 1.6, and it predicted the changes between one laboratory's films no better than assuming none. In–Zn and In–Ga–Zn oxides read 0.45 to 0.75, and no oxide of Hf or Zr could be checked. Other temperatures are nearly unchecked, and the cold values can be much lower still, as Si₃N₄'s was at 100 K.", "cautions": ["Some of these results are doubtful; see the notes after them."], "at_300_k_w_per_m_k": 0.9, "along_x_y_and_z_at_300_k_w_per_m_k": [0.888, 0.935, 0.877], "by_temperature_w_per_m_k": {"100 K": 0.407, "150 K": 0.588, "200 K": 0.726, "250 K": 0.827, "300 K": 0.9, "400 K": 0.993, "500 K": 1.05, "600 K": 1.08}, "notes_on_the_results": {"cautions": ["In this cell, some interpolated modes away from Γ are imaginary, and are left out."]}}, "dielectric_response": {"method": "Perturbation theory in r²SCAN+rVV10 by our DFT code, on a shifted 2×2×2 mesh, with the ions' part from the harmonic modes at Γ. One soft mode can dominate that part in a cell.", "known_error": "These weren't themselves checked against measurements. In 356 oxide cells both constants were a median 2% above those of a method in VASP, whose static constant erred by about 25% against measured oxides. That one was 1.6 to 1.8 times too high for five of nine films with much La or Zr, and only 0.4 to 0.6 of the four highest measured constants, those of Nb₂O₅, SrTa₂O₆, LaLuO₃ and a bismuth borate.", "electronic_dielectric_constant": 4.93, "static_dielectric_constant": 25.9, "mean_born_charges_e": {"Hf": 5.28, "Nb": 5.87, "O": -2.55, "Ti": 5.05, "Zr": 5.19}}, "run_times": ["r²SCAN+rVV10 relaxation, perturbation theory with a field and Allen–Feldman sums in our DFT code (101 atoms): 663 s on 16 vCPUs (AMD EPYC)."]}